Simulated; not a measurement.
{"series": "HfO2 with n Ca on cation sites and n anion vacancies, in a cell of 32 formula units, as a (111) film at -2% strain", "what_changes": "the number n", "about": "These values are gathered from the members' own records, and the series may have further members that aren't given here. A pair of members is compared in the methods that have both. The methods disagree on it if two put it in opposite orders, each by more than any stated margin, and it's otherwise too close to tell if one is within that margin. Signs are counted likewise. A percentage is null where the mean size is within the margin. Agreement between methods doesn't show that they're right.", "quantities": [{"quantity": "the monoclinic (P2₁/c) phase's energy over that of the polar phase in the film's named orientation, in meV per formula unit", "methods_and_checks": ["DFT, from structures that the learned potential PET-MAD proposed. Each semilocal functional has its own relaxations, and any other method is a single point on those of r²SCAN+rVV10. A film is a bulk cell, strained from its own composition's stress-free polar phase. This phase takes its lowest orientation on that plane in r²SCAN+rVV10, while the polar one that it's set against isn't turned. The other methods mostly keep that orientation, which needn't be their lowest. The nearest checks against measurements follow, for r²SCAN+rVV10. The tetragonal phase's energy over the monoclinic's at 0 K, against the heats of that change in hot HfO2 and ZrO2: 28% too high on 2 values (mark 30%); the change is 98% off. This missed our marks. Whether the dopants with which one lab found a high remanent polarisation (Y, La, Sr, Ba, Nd, Sm and Er) favour polar over monoclinic HfO2, at 6.25%, more than those with a low one (Al, Ga, In, Mg, Co and Ni): 42 of 42 pairs go the right way. This met our marks. The order within either group wasn't tested. Which way HfO2's phases move with more Y, Sr, Ba, Mg or Ce, against experiment: 5 of 6 go the right way. This met our marks. The wrong one is Mg's."], "members": [{"member": "n = 0 (Hf32O64)", "note": "Its own record lists a doubt. The cell that is listed as the monoclinic phase is strongly distorted, and lies 33% of the way to the tetragonal phase.", "r²SCAN": -7.0, "PBEsol": 2.1, "LDA": 20.7, "HSE06": -23.6}, {"member": "n = 1 (Hf31CaO63)", "note": "A cell that was begun as the Pbcn phase ended nearest to the monoclinic one, 4.7 meV per formula unit lower in r²SCAN+rVV10, and isn't counted. Its own record lists a doubt. The cell that is listed as the monoclinic phase is strongly distorted, and lies 37% of the way to the tetragonal phase.", "r²SCAN": -0.2, "PBEsol": 7.6, "LDA": 24.7, "HSE06": -16.8}, {"member": "n = 2 (Hf30Ca2O62)", "note": "No value, as the monoclinic phase distorted past our own limits for counting it as that phase."}]}, {"quantity": "the tetragonal (P4₂/nmc) phase's energy over that of the polar phase in the film's named orientation, in meV per formula unit", "methods_and_checks": ["DFT, from structures that the learned potential PET-MAD proposed. Each semilocal functional has its own relaxations, and any other method is a single point on those of r²SCAN+rVV10. A film is a bulk cell, strained from its own composition's stress-free polar phase. This phase takes its lowest orientation on that plane in r²SCAN+rVV10, while the polar one that it's set against isn't turned. The other methods mostly keep that orientation, which needn't be their lowest. The nearest checks against measurements follow, for r²SCAN+rVV10. The tetragonal phase's energy over the monoclinic's at 0 K, against the heats of that change in hot HfO2 and ZrO2: 28% too high on 2 values (mark 30%); the change is 98% off. This missed our marks. Whether the dopants with which one lab found a high remanent polarisation (Y, La, Sr, Ba, Nd, Sm and Er) favour polar over monoclinic HfO2, at 6.25%, more than those with a low one (Al, Ga, In, Mg, Co and Ni): 42 of 42 pairs go the right way. This met our marks. The order within either group wasn't tested. Which way HfO2's phases move with more Y, Sr, Ba, Mg or Ce, against experiment: 5 of 6 go the right way. This met our marks. The wrong one is Mg's."], "members": [{"member": "n = 0 (Hf32O64)", "note": "No value, as the tetragonal phase relaxed to a structure nearer to the monoclinic phase."}, {"member": "n = 1 (Hf31CaO63)", "note": "Its own record lists a doubt. The cell that is listed as tetragonal is so only on average. It has distorted with the cell's own period, and only 18% of the Hf and Zr that could have eight bonds keep them. An undistorted tetragonal phase would lie higher. In PBEsol, the tetragonal phase distorted past our own limits for counting it as that phase.", "r²SCAN+rVV10": 26.6, "r²SCAN": 20.2, "LDA": 22.2, "HSE06": 2.8}, {"member": "n = 2 (Hf30Ca2O62)", "note": "Its own record lists a doubt. The cell that is listed as tetragonal is so only on average. It has distorted with the cell's own period, and only 22% of the Hf and Zr that could have eight bonds keep them. An undistorted tetragonal phase would lie higher.", "r²SCAN": -36.4, "PBEsol": -37.8, "LDA": -42.8, "HSE06": -45.9}]}, {"quantity": "the best-oriented polar phase's energy over that of the polar phase in the film's named orientation, in meV per formula unit", "methods_and_checks": ["DFT, from structures that the learned potential PET-MAD proposed. Each semilocal functional has its own relaxations, and any other method is a single point on those of r²SCAN+rVV10. A film is a bulk cell, strained from its own composition's stress-free polar phase. This phase takes its lowest orientation on that plane in r²SCAN+rVV10, while the polar one that it's set against isn't turned. The other methods mostly keep that orientation, which needn't be their lowest. The nearest checks against measurements follow, for r²SCAN+rVV10. The tetragonal phase's energy over the monoclinic's at 0 K, against the heats of that change in hot HfO2 and ZrO2: 28% too high on 2 values (mark 30%); the change is 98% off. This missed our marks. Whether the dopants with which one lab found a high remanent polarisation (Y, La, Sr, Ba, Nd, Sm and Er) favour polar over monoclinic HfO2, at 6.25%, more than those with a low one (Al, Ga, In, Mg, Co and Ni): 42 of 42 pairs go the right way. This met our marks. The order within either group wasn't tested. Which way HfO2's phases move with more Y, Sr, Ba, Mg or Ce, against experiment: 5 of 6 go the right way. This met our marks. The wrong one is Mg's."], "members": [{"member": "n = 0 (Hf32O64)", "r²SCAN+rVV10": 0.0, "r²SCAN": 0.0, "PBEsol": 0.0, "LDA": 0.0, "HSE06": 0.0}, {"member": "n = 1 (Hf31CaO63)", "r²SCAN+rVV10": 0.0, "r²SCAN": 0.0, "PBEsol": 0.0, "LDA": 0.0, "HSE06": 0.0}, {"member": "n = 2 (Hf30Ca2O62)", "r²SCAN+rVV10": 0.0, "r²SCAN": 0.0, "PBEsol": 0.0, "LDA": 0.0, "HSE06": 0.0}], "agreement": {"margin": 2.0, "all methods": {"on_each_member's_sign": {"agree": 0, "disagree": 0, "too_close_to_tell": 3}, "on_each_pair's_order": {"agree": 0, "disagree": 0, "too_close_to_tell": 3}}, "r²SCAN against r²SCAN+rVV10": {"on_each_member's_sign": {"agree": 0, "disagree": 0, "too_close_to_tell": 3}, "on_each_pair's_order": {"agree": 0, "disagree": 0, "too_close_to_tell": 3}, "mean_difference": 0.0, "mean_absolute_difference_as_percent_of_the_mean_size": null, "mean_absolute_difference_in_changes_between_members_as_percent_of_their_mean_size": null}, "PBEsol against r²SCAN+rVV10": {"on_each_member's_sign": {"agree": 0, "disagree": 0, "too_close_to_tell": 3}, "on_each_pair's_order": {"agree": 0, "disagree": 0, "too_close_to_tell": 3}, "mean_difference": 0.0, "mean_absolute_difference_as_percent_of_the_mean_size": null, "mean_absolute_difference_in_changes_between_members_as_percent_of_their_mean_size": null}, "LDA against r²SCAN+rVV10": {"on_each_member's_sign": {"agree": 0, "disagree": 0, "too_close_to_tell": 3}, "on_each_pair's_order": {"agree": 0, "disagree": 0, "too_close_to_tell": 3}, "mean_difference": 0.0, "mean_absolute_difference_as_percent_of_the_mean_size": null, "mean_absolute_difference_in_changes_between_members_as_percent_of_their_mean_size": null}, "HSE06 against r²SCAN+rVV10": {"on_each_member's_sign": {"agree": 0, "disagree": 0, "too_close_to_tell": 3}, "on_each_pair's_order": {"agree": 0, "disagree": 0, "too_close_to_tell": 3}, "mean_difference": 0.0, "mean_absolute_difference_as_percent_of_the_mean_size": null, "mean_absolute_difference_in_changes_between_members_as_percent_of_their_mean_size": null}}}, {"quantity": "the polar phase's gap, in eV", "methods_and_checks": ["DFT, from structures that the learned potential PET-MAD proposed. Each semilocal functional has its own relaxations, and any other method is a single point on those of r²SCAN+rVV10. A film is a bulk cell, strained from its own composition's stress-free polar phase. The gap counts a defect's level. The nearest checks against measurements follow. The HSE06 gap, against a film of Hf0.5Zr0.5O2: 6% too high on 1 value (mark 10%). This met our marks."], "members": [{"member": "n = 0 (Hf32O64)", "r²SCAN+rVV10": 4.98, "r²SCAN": 4.98, "PBEsol": 4.38, "LDA": 4.36, "HSE06": 6.15}, {"member": "n = 1 (Hf31CaO63)", "r²SCAN+rVV10": 4.09, "r²SCAN": 4.17, "PBEsol": 3.68, "LDA": 3.63, "HSE06": 5.26}, {"member": "n = 2 (Hf30Ca2O62)", "r²SCAN+rVV10": 4.0, "r²SCAN": 4.09, "PBEsol": 3.6, "LDA": 3.55, "HSE06": 5.16}], "agreement": {"margin": 0.03, "all methods": {"on_each_member's_sign": {"agree": 3, "disagree": 0}, "on_each_pair's_order": {"agree": 3, "disagree": 0}}, "r²SCAN against r²SCAN+rVV10": {"on_each_member's_sign": {"agree": 3, "disagree": 0}, "on_each_pair's_order": {"agree": 3, "disagree": 0}, "mean_difference": 0.0567, "mean_absolute_difference_as_percent_of_the_mean_size": 1.3, "mean_absolute_difference_in_changes_between_members_as_percent_of_their_mean_size": 9.2}, "PBEsol against r²SCAN+rVV10": {"on_each_member's_sign": {"agree": 3, "disagree": 0}, "on_each_pair's_order": {"agree": 3, "disagree": 0}, "mean_difference": -0.47, "mean_absolute_difference_as_percent_of_the_mean_size": 10.8, "mean_absolute_difference_in_changes_between_members_as_percent_of_their_mean_size": 20.4}, "LDA against r²SCAN+rVV10": {"on_each_member's_sign": {"agree": 3, "disagree": 0}, "on_each_pair's_order": {"agree": 3, "disagree": 0}, "mean_difference": -0.51, "mean_absolute_difference_as_percent_of_the_mean_size": 11.7, "mean_absolute_difference_in_changes_between_members_as_percent_of_their_mean_size": 17.3}, "HSE06 against r²SCAN+rVV10": {"on_each_member's_sign": {"agree": 3, "disagree": 0}, "on_each_pair's_order": {"agree": 3, "disagree": 0}, "mean_difference": 1.17, "mean_absolute_difference_as_percent_of_the_mean_size": 26.8, "mean_absolute_difference_in_changes_between_members_as_percent_of_their_mean_size": 1.0}}}, {"quantity": "the barrier to uniform reversal by the tetragonal structure, in meV per formula unit", "methods_and_checks": ["DFT, from structures that the learned potential PET-MAD proposed. Each semilocal functional has its own relaxations, and any other method is a single point on those of r²SCAN+rVV10. A film is a bulk cell, strained from its own composition's stress-free polar phase. A barrier is its top over the starting state, so it leaves out the larger climb from any lower structure on the way. Barriers have no measured values. The nearest checks against measurements follow, for r²SCAN+rVV10. The steepest slope of a uniform reversal's energy against its polarisation, on the route where it's least, against the coercive fields along c of (111) HfO2 films with Ce, Y or Zr: 7.7 times as large on 5 values (mark 50%). This missed our marks. Films switch by nuclei and moving walls."], "members": [{"member": "n = 0 (Hf32O64)", "r²SCAN+rVV10": 70.5, "r²SCAN": 64.4, "PBEsol": 64.6, "LDA": 67.0, "HSE06": 55.2}, {"member": "n = 1 (Hf31CaO63)", "r²SCAN+rVV10": 61.0, "r²SCAN": 57.2, "PBEsol": 55.2, "LDA": 56.7, "HSE06": 48.0}, {"member": "n = 2 (Hf30Ca2O62)", "r²SCAN+rVV10": 57.8, "r²SCAN": 54.3, "PBEsol": 51.4, "LDA": 53.0, "HSE06": 47.4}], "agreement": {"margin": 2.0, "all methods": {"on_each_member's_sign": {"agree": 3, "disagree": 0}, "on_each_pair's_order": {"agree": 2, "disagree": 0, "too_close_to_tell": 1}}, "r²SCAN against r²SCAN+rVV10": {"on_each_member's_sign": {"agree": 3, "disagree": 0}, "on_each_pair's_order": {"agree": 3, "disagree": 0}, "mean_difference": -4.47, "mean_absolute_difference_as_percent_of_the_mean_size": 7.1, "mean_absolute_difference_in_changes_between_members_as_percent_of_their_mean_size": 20.5}, "PBEsol against r²SCAN+rVV10": {"on_each_member's_sign": {"agree": 3, "disagree": 0}, "on_each_pair's_order": {"agree": 3, "disagree": 0}, "mean_difference": -6.03, "mean_absolute_difference_as_percent_of_the_mean_size": 9.6, "mean_absolute_difference_in_changes_between_members_as_percent_of_their_mean_size": 4.7}, "LDA against r²SCAN+rVV10": {"on_each_member's_sign": {"agree": 3, "disagree": 0}, "on_each_pair's_order": {"agree": 3, "disagree": 0}, "mean_difference": -4.2, "mean_absolute_difference_as_percent_of_the_mean_size": 6.7, "mean_absolute_difference_in_changes_between_members_as_percent_of_their_mean_size": 10.2}, "HSE06 against r²SCAN+rVV10": {"on_each_member's_sign": {"agree": 3, "disagree": 0}, "on_each_pair's_order": {"agree": 2, "disagree": 0, "too_close_to_tell": 1}, "mean_difference": -12.9, "mean_absolute_difference_as_percent_of_the_mean_size": 20.4}}}, {"quantity": "the barrier to uniform reversal across the cation planes, in meV per formula unit", "methods_and_checks": ["DFT, from structures that the learned potential PET-MAD proposed. Each semilocal functional has its own relaxations, and any other method is a single point on those of r²SCAN+rVV10. A film is a bulk cell, strained from its own composition's stress-free polar phase. A barrier is its top over the starting state, so it leaves out the larger climb from any lower structure on the way. Barriers have no measured values. The nearest checks against measurements follow, for r²SCAN+rVV10. The steepest slope of a uniform reversal's energy against its polarisation, on the route where it's least, against the coercive fields along c of (111) HfO2 films with Ce, Y or Zr: 7.7 times as large on 5 values (mark 50%). This missed our marks. Films switch by nuclei and moving walls."], "members": [{"member": "n = 0 (Hf32O64)", "r²SCAN+rVV10": 151.6, "r²SCAN": 165.8, "PBEsol": 155.3, "LDA": 151.5, "HSE06": 179.3}, {"member": "n = 1 (Hf31CaO63)", "r²SCAN+rVV10": 149.6, "r²SCAN": 162.4, "PBEsol": 149.6, "LDA": 146.0, "HSE06": 173.2}, {"member": "n = 2 (Hf30Ca2O62)", "r²SCAN+rVV10": 140.1, "r²SCAN": 149.8, "PBEsol": 140.6, "LDA": 140.2, "HSE06": 160.7}], "agreement": {"margin": 2.0, "all methods": {"on_each_member's_sign": {"agree": 3, "disagree": 0}, "on_each_pair's_order": {"agree": 2, "disagree": 0, "too_close_to_tell": 1}}, "r²SCAN against r²SCAN+rVV10": {"on_each_member's_sign": {"agree": 3, "disagree": 0}, "on_each_pair's_order": {"agree": 2, "disagree": 0, "too_close_to_tell": 1}, "mean_difference": 12.2, "mean_absolute_difference_as_percent_of_the_mean_size": 8.3, "mean_absolute_difference_in_changes_between_members_as_percent_of_their_mean_size": 39.1}, "PBEsol against r²SCAN+rVV10": {"on_each_member's_sign": {"agree": 3, "disagree": 0}, "on_each_pair's_order": {"agree": 2, "disagree": 0, "too_close_to_tell": 1}, "mean_difference": 1.4, "mean_absolute_difference_as_percent_of_the_mean_size": 1.0, "mean_absolute_difference_in_changes_between_members_as_percent_of_their_mean_size": 32.2}, "LDA against r²SCAN+rVV10": {"on_each_member's_sign": {"agree": 3, "disagree": 0}, "on_each_pair's_order": {"agree": 2, "disagree": 0, "too_close_to_tell": 1}, "mean_difference": -1.2, "mean_absolute_difference_as_percent_of_the_mean_size": 0.9, "mean_absolute_difference_in_changes_between_members_as_percent_of_their_mean_size": 32.2}, "HSE06 against r²SCAN+rVV10": {"on_each_member's_sign": {"agree": 3, "disagree": 0}, "on_each_pair's_order": {"agree": 2, "disagree": 0, "too_close_to_tell": 1}, "mean_difference": 24.0, "mean_absolute_difference_as_percent_of_the_mean_size": 16.3, "mean_absolute_difference_in_changes_between_members_as_percent_of_their_mean_size": 61.7}}}, {"quantity": "the barrier on the lowest free path found, in meV per formula unit", "methods_and_checks": ["DFT, from structures that the learned potential PET-MAD proposed. Each semilocal functional has its own relaxations, and any other method is a single point on those of r²SCAN+rVV10. A film is a bulk cell, strained from its own composition's stress-free polar phase. A barrier is its top over the starting state, so it leaves out the larger climb from any lower structure on the way. On a free path the rows of atoms needn't reverse in step, so its barrier depends on the cell's size. The main method is r²SCAN+rVV10. The other methods have only the saddle that is highest in the main one. Barriers have no measured values. The nearest checks against measurements follow, for r²SCAN+rVV10. The steepest slope of a uniform reversal's energy against its polarisation, on the route where it's least, against the coercive fields along c of (111) HfO2 films with Ce, Y or Zr: 7.7 times as large on 5 values (mark 50%). This missed our marks. Films switch by nuclei and moving walls."], "members": [{"member": "n = 0 (Hf32O64)", "r²SCAN+rVV10": 29.3, "r²SCAN": 29.5, "PBEsol": 27.0, "LDA": 29.1, "HSE06": 28.5}, {"member": "n = 1 (Hf31CaO63)", "r²SCAN+rVV10": 29.3, "r²SCAN": 28.9, "PBEsol": 26.7, "LDA": 29.1, "HSE06": 27.3}, {"member": "n = 2 (Hf30Ca2O62)", "r²SCAN+rVV10": 26.2, "r²SCAN": 25.8, "PBEsol": 24.1, "LDA": 26.6, "HSE06": 23.5}], "agreement": {"margin": 2.0, "all methods": {"on_each_member's_sign": {"agree": 3, "disagree": 0}, "on_each_pair's_order": {"agree": 2, "disagree": 0, "too_close_to_tell": 1}}, "r²SCAN against r²SCAN+rVV10": {"on_each_member's_sign": {"agree": 3, "disagree": 0}, "on_each_pair's_order": {"agree": 2, "disagree": 0, "too_close_to_tell": 1}, "mean_difference": -0.2, "mean_absolute_difference_as_percent_of_the_mean_size": 1.2, "mean_absolute_difference_in_changes_between_members_as_percent_of_their_mean_size": 19.4}, "PBEsol against r²SCAN+rVV10": {"on_each_member's_sign": {"agree": 3, "disagree": 0}, "on_each_pair's_order": {"agree": 2, "disagree": 0, "too_close_to_tell": 1}, "mean_difference": -2.33, "mean_absolute_difference_as_percent_of_the_mean_size": 8.3, "mean_absolute_difference_in_changes_between_members_as_percent_of_their_mean_size": 16.1}, "LDA against r²SCAN+rVV10": {"on_each_member's_sign": {"agree": 3, "disagree": 0}, "on_each_pair's_order": {"agree": 2, "disagree": 0, "too_close_to_tell": 1}, "mean_difference": 0.0, "mean_absolute_difference_as_percent_of_the_mean_size": 0.9, "mean_absolute_difference_in_changes_between_members_as_percent_of_their_mean_size": 19.4}, "HSE06 against r²SCAN+rVV10": {"on_each_member's_sign": {"agree": 3, "disagree": 0}, "on_each_pair's_order": {"agree": 2, "disagree": 0, "too_close_to_tell": 1}, "mean_difference": -1.83, "mean_absolute_difference_as_percent_of_the_mean_size": 6.5, "mean_absolute_difference_in_changes_between_members_as_percent_of_their_mean_size": 61.3}}}, {"quantity": "the polarisation that reverses by the tetragonal structure, in μC/cm²", "methods_and_checks": ["DFT, from structures that the learned potential PET-MAD proposed. Each semilocal functional has its own relaxations, and any other method is a single point on those of r²SCAN+rVV10. A film is a bulk cell, strained from its own composition's stress-free polar phase. The nearest checks against measurements follow, for r²SCAN+rVV10. The polarisation by the tetragonal route, against spontaneous ones inferred from Y-doped HfO2 films: 12% off on 3 values (mark 20%). This met our marks. That polarisation, against √3 times the remanent one of (111) HfO2 films with Ce, Y or Zr: 2.1 times as large on 5 values (mark 20%); the changes are 46% off; 2 of 2 go the right way. This missed our marks. A remanent value counts only the part of a film that is polar and switches."], "members": [{"member": "n = 0 (Hf32O64)", "r²SCAN+rVV10": 57.9, "r²SCAN": 56.1, "PBEsol": 58.3, "LDA": 60.7}, {"member": "n = 1 (Hf31CaO63)", "r²SCAN+rVV10": 52.8, "r²SCAN": 51.1, "PBEsol": 53.0, "LDA": 55.3}, {"member": "n = 2 (Hf30Ca2O62)", "r²SCAN+rVV10": 47.5, "r²SCAN": 45.8, "PBEsol": 47.6, "LDA": 49.4}], "agreement": {"margin": 0.3, "all methods": {"on_each_member's_sign": {"agree": 3, "disagree": 0}, "on_each_pair's_order": {"agree": 3, "disagree": 0}}, "r²SCAN against r²SCAN+rVV10": {"on_each_member's_sign": {"agree": 3, "disagree": 0}, "on_each_pair's_order": {"agree": 3, "disagree": 0}, "mean_difference": -1.73, "mean_absolute_difference_as_percent_of_the_mean_size": 3.3, "mean_absolute_difference_in_changes_between_members_as_percent_of_their_mean_size": 1.0}, "PBEsol against r²SCAN+rVV10": {"on_each_member's_sign": {"agree": 3, "disagree": 0}, "on_each_pair's_order": {"agree": 3, "disagree": 0}, "mean_difference": 0.233, "mean_absolute_difference_as_percent_of_the_mean_size": 0.4, "mean_absolute_difference_in_changes_between_members_as_percent_of_their_mean_size": 2.9}, "LDA against r²SCAN+rVV10": {"on_each_member's_sign": {"agree": 3, "disagree": 0}, "on_each_pair's_order": {"agree": 3, "disagree": 0}, "mean_difference": 2.4, "mean_absolute_difference_as_percent_of_the_mean_size": 4.6, "mean_absolute_difference_in_changes_between_members_as_percent_of_their_mean_size": 8.7}}}, {"quantity": "the polarisation that reverses across the cation planes, in μC/cm²", "methods_and_checks": ["DFT, from structures that the learned potential PET-MAD proposed. Each semilocal functional has its own relaxations, and any other method is a single point on those of r²SCAN+rVV10. A film is a bulk cell, strained from its own composition's stress-free polar phase. The nearest checks against measurements follow, for r²SCAN+rVV10. The polarisation by the tetragonal route, against spontaneous ones inferred from Y-doped HfO2 films: 12% off on 3 values (mark 20%). This met our marks. That polarisation, against √3 times the remanent one of (111) HfO2 films with Ce, Y or Zr: 2.1 times as large on 5 values (mark 20%); the changes are 46% off; 2 of 2 go the right way. This missed our marks. A remanent value counts only the part of a film that is polar and switches."], "members": [{"member": "n = 0 (Hf32O64)", "r²SCAN+rVV10": 66.3, "r²SCAN": 67.5, "PBEsol": 66.0, "LDA": 65.7}, {"member": "n = 1 (Hf31CaO63)", "r²SCAN+rVV10": 64.8, "r²SCAN": 66.2, "PBEsol": 64.9, "LDA": 64.8}, {"member": "n = 2 (Hf30Ca2O62)", "r²SCAN+rVV10": 63.6, "r²SCAN": 64.8, "PBEsol": 63.7, "LDA": 63.8}], "agreement": {"margin": 0.3, "all methods": {"on_each_member's_sign": {"agree": 3, "disagree": 0}, "on_each_pair's_order": {"agree": 3, "disagree": 0}}, "r²SCAN against r²SCAN+rVV10": {"on_each_member's_sign": {"agree": 3, "disagree": 0}, "on_each_pair's_order": {"agree": 3, "disagree": 0}, "mean_difference": 1.27, "mean_absolute_difference_as_percent_of_the_mean_size": 2.0, "mean_absolute_difference_in_changes_between_members_as_percent_of_their_mean_size": 7.4}, "PBEsol against r²SCAN+rVV10": {"on_each_member's_sign": {"agree": 3, "disagree": 0}, "on_each_pair's_order": {"agree": 3, "disagree": 0}, "mean_difference": -0.0333, "mean_absolute_difference_as_percent_of_the_mean_size": 0.3, "mean_absolute_difference_in_changes_between_members_as_percent_of_their_mean_size": 14.8}, "LDA against r²SCAN+rVV10": {"on_each_member's_sign": {"agree": 3, "disagree": 0}, "on_each_pair's_order": {"agree": 3, "disagree": 0}, "mean_difference": -0.133, "mean_absolute_difference_as_percent_of_the_mean_size": 0.4, "mean_absolute_difference_in_changes_between_members_as_percent_of_their_mean_size": 29.6}}}]}